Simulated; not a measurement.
{"formula": "Hf3Pd12Al", "space_group": "P4/mmm", "property": "Bader charges", "method": {"name": "r²SCAN, with Bader's analysis of the density", "program": "our DFT code", "known_error": "In our tests on over 100 crystals, our DFT code's and VASP's mean charges of an element differed by 0.01 e in the median, and by about 0.3 e at most, in perchlorates, where our DFT code's match a calculation with all the electrons."}, "notes": ["Sites are numbered by element in the order of the structure's list, and are given only where an element's atoms differ by 0.05 e or more.", "A Bader charge is not an oxidation state: in a salt it's usually smaller, and in an alloy it also counts how the atoms share the space.", "Our own script averages the atoms' charges, and gives any maximum of the density on a bond between two like atoms of a non-metal or metalloid to those atoms.", "Electrons between the atoms, as in an electride, count as an atom's unless the density has a maximum there.", "The values leave out spin–orbit coupling."], "structure": {"cell": {"a": 3.963, "c": 15.756}, "sites": [["Hf", "1a", 0, 0, 0], ["Hf", "2g", 0, 0, 0.2569], ["Pd", "1c", 0.5, 0.5, 0], ["Pd", "1d", 0.5, 0.5, 0.5], ["Pd", "2h", 0.5, 0.5, 0.2522], ["Pd", "4i", 0, 0.5, 0.1261], ["Pd", "4i", 0, 0.5, 0.3791], ["Al", "1b", 0, 0, 0.5]], "relaxed_in": "r²SCAN", "starting_structure": "a calculated one from the Alexandria database"}, "values": {"mean_charges_e": {"Hf": 1.84, "Pd": -0.59, "Al": 1.6}, "charges_of_unlike_sites_e": {"Pd1": -0.61, "Pd2": -0.53, "Pd3": -0.6, "Pd4": -0.59, "Pd5": -0.61}, "mean_basin_volumes_Å3": {"Hf": 12.3, "Pd": 16.9, "Al": 8.2}}, "ground_state": {"method": "r²SCAN", "program": "our DFT code", "energy_above_hull_meV_per_atom": 0, "magnetic_order": "none"}, "run_times": {"this_property": ["Our DFT code, r²SCAN single point with Bader charges (16 atoms, 864 k-points): 20 s on 16 vCPUs (AMD EPYC)."]}}